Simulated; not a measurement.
{"formula": "Cs2ZrO3", "space_group": "Cmcm", "property": "Bader charges", "method": {"name": "r²SCAN, with Bader's analysis of the density", "program": "our DFT code", "known_error": "In our tests on over 100 crystals, our DFT code's and VASP's mean charges of an element differed by 0.01 e in the median, and by about 0.3 e at most, in perchlorates, where our DFT code's match a calculation with all the electrons."}, "notes": ["Sites are numbered by element in the order of the structure's list, and are given only where an element's atoms differ by 0.05 e or more.", "A Bader charge is not an oxidation state: in a salt it's usually smaller, and in an alloy it also counts how the atoms share the space.", "Our own script averages the atoms' charges, and gives any maximum of the density on a bond between two like atoms of a non-metal or metalloid to those atoms.", "The remaining notes are on the crystal's structure and ground state.", "The gap in r²SCAN is typically 20 to 30% too narrow, by our tests."], "structure": {"cell": {"a": 11.35, "b": 7.73, "c": 5.954}, "sites": [["Cs", "8g", 0.1632, 0.1459, 0.25], ["Zr", "4c", 0, 0.5833, 0.25], ["O", "4c", 0, 0.8313, 0.25], ["O", "8e", 0.3824, 0, 0]], "relaxed_in": "r²SCAN", "starting_structure": "a calculated one from the Materials Project"}, "values": {"mean_charges_e": {"Cs": 0.83, "Zr": 2.49, "O": -1.38}, "charges_of_unlike_sites_e": {"O1": -1.35, "O2": -1.4}, "mean_basin_volumes_Å3": {"Cs": 33.0, "Zr": 11.6, "O": 17.7}}, "ground_state": {"method": "r²SCAN", "program": "our DFT code", "energy_above_hull_meV_per_atom": 0, "magnetic_order": "none"}, "run_times": {"this_property": ["Our DFT code, r²SCAN single point with Bader charges (12 atoms, 160 k-points): 20 s on 4 vCPUs (AMD EPYC)."]}}